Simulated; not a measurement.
{"formula": "Ca2Al2O5", "space_group": "Ima2", "property": "Pockels effect", "method": {"name": "r²SCAN perturbation theory for χ⁽²⁾, the Raman tensors, the Born charges and the vibrations at Γ, in a clamped cell at 0 K and at low optical frequency", "program": "The DFT code, with our own scripts for combining those by Veithen, Gonze and Ghosez's formula", "known_error": "In our tests on ten bulk crystals with gaps over 1.5 eV in r²SCAN, a main entry was typically 16% from the measured one and 0.6 to 1.3 times it, but three or four times off against films of AlN and GaN, and other entries were rougher."}, "notes": ["r is in Voigt's notation, with x, y and z along a, b and c. Symmetry gives the entries that aren't listed, and all change sign in the inverted crystal.", "Each largest value is over all polarisations of the light and directions of the field. The field's sense, which isn't given, is the one that makes r positive, and its parts' signs follow that.", "A field E changes the refractive index n by −n³rE/2.", "The remaining notes are on the crystal's structure and ground state.", "The measured crystal that matches it was made under high pressure, and may be only metastable at normal pressure.", "The gap in r²SCAN is typically 20 to 30% too narrow, by our tests."], "values": {"largest_r_pm_per_V": 1.11, "largest_n3r_pm_per_V": 6.32, "largest_n3r_over_the_permittivity_along_the_field_pm_per_V": 0.44, "of_the_largest_r": {"light_polarised": "along c", "field": "along c", "electrons_part_pm_per_V": 0.16, "ions_part_pm_per_V": 0.95, "clamped_permittivity_along_the_field": 14.3, "vibrations_that_give_most": [{"frequency_cm-1": 161, "part_pm_per_V": 0.66, "kinetic_energy": "42% on O, 37% on Ca and 20% on Al"}, {"frequency_cm-1": 266, "part_pm_per_V": 0.24, "kinetic_energy": "63% on Ca and 31% on O"}, {"frequency_cm-1": 198, "part_pm_per_V": 0.23, "kinetic_energy": "51% on O, 39% on Ca and 10% on Al"}]}, "r_pm_per_V": {"r33": -1.11, "r13": 0.42, "r51": 0.1, "r23": 0.09, "r42": 0.05}, "electrons_parts_pm_per_V": {"r33": -0.16, "r13": 0.06, "r51": 0.06, "r23": 0.08, "r42": 0.08}, "ions_parts_pm_per_V": {"r33": -0.95, "r13": 0.36, "r51": 0.04, "r23": 0.01, "r42": -0.04}, "refractive_indices_for_light_polarised": {"along a": 1.797, "along b": 1.792, "along c": 1.786}}, "structure": {"cell": {"a": 14.376, "b": 5.403, "c": 5.227}, "sites": [["Ca", "8c", 0.1073, 0.0245, 0], ["Al", "4a", 0, 0, 0.4937], ["Al", "4b", 0.25, 0.5745, 0.043], ["O", "4b", 0.25, 0.6364, 0.3795], ["O", "8c", 0.0103, 0.7477, 0.2448], ["O", "8c", 0.1412, 0.0561, 0.4794]], "relaxed_in": "r²SCAN", "starting_structure": "a measured one from the Crystallography Open Database"}, "ground_state": {"method": "r²SCAN", "program": "dft", "energy_above_hull_meV_per_atom": 0, "magnetic_order": "none"}, "notes_on_the_results": {"notes": ["The electrons' response keeps r²SCAN's own gap, which is about 4.3 eV on its k-mesh, though a mesh can miss the band edges. The cell is clamped, as above its acoustic resonances, so the part that a piezoelectric strain adds is left out.", "The product n³r is largest for about the same light and field as r.", "The ratio of n³r to the clamped permittivity along the field is largest for about the same light and field as r."]}, "run_times": {"this_property": ["r²SCAN DFPT Raman tensors and χ⁽²⁾ with their ground state (18 atoms, 3×3×3 k-mesh, 6×6×6 k-mesh for the field's response in a reduced basis): 23 min on 16 vCPUs (AMD EPYC).", "r²SCAN DFPT Γ-point phonons, permittivity and Born charges with their ground state (18 atoms, 72 k-points, 288-point k-mesh for the field's response in a reduced basis): 12 min on 16 vCPUs (Intel Xeon).", "Together these used 9.3 vCPU-hours."]}}